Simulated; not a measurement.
{"formula": "Ta2As", "space_group": "Pnnm", "property": "surface energy and work function", "of": {"face": "(1 0 0)", "termination": "half a plane of As, with TaAs at 0.73 Å, Ta at 1.32 Å, Ta at 1.64 Å, Ta2As at 2.02 Å, Ta at 2.67 Å, Ta at 3.32 Å, Ta2As at 3.98 Å, Ta at 4.35 Å, Ta at 4.68 Å, TaAs at 5.27 Å and 2 As at 5.97 Å beneath it as cut"}, "method": {"name": "r²SCAN on a slab", "program": "dft", "known_error": "In our r²SCAN tests, work functions were 0.2 eV too low on average and up to 0.7 (37 faces of 16 crystals), and five elements' mean surface energies within 21% of measurement; compounds' are untested."}, "notes": ["The surface stress is rough: in our test on one face of a metal, it went from 0.8 to 1.9 N/m with the mesh and the thickness.", "The cut leaves half of one plane on each side, and a face that ends in a whole plane can have very different values.", "The cut breaks 23.3 Ta–As (2.58 to 3.09 Å) and 23.3 Ta–Ta (3.19 to 3.56 Å) bonds per nm², for the two new faces together.", "The slab is bare and stoichiometric. A learned potential (PET-OMat) chose its cut and starting positions, from which r²SCAN relaxed it. A reconstruction may have been missed, and no other thickness was tried.", "The values leave out spin–orbit coupling."], "values": {"surface_energy_J_per_m2": 1.6, "work_function_eV": 4.33, "tensile_surface_stress_averaged_over_directions_N_per_m": 2.2, "outer_atoms_move_out_from_slab_middle_A": {"As": 0.07}}, "structure": {"cell": {"a": 11.883, "b": 14.802, "c": 3.476}, "sites": [["Ta", "4g", 0.0274, 0.1099, 0], ["Ta", "4g", 0.0873, 0.5792, 0], ["Ta", "4g", 0.307, 0.7034, 0], ["Ta", "4g", 0.3585, 0.4776, 0], ["Ta", "4g", 0.386, 0.9279, 0], ["Ta", "4g", 0.4173, 0.2432, 0], ["As", "4g", 0.0768, 0.2962, 0], ["As", "4g", 0.1891, 0.8494, 0], ["As", "4g", 0.2524, 0.0816, 0]], "relaxed_in": "r²SCAN", "starting_structure": "a calculated one from the Materials Project", "slab": {"atoms": 36, "thickness_A": 11.9, "surface_cell": {"a": 3.48, "b": 14.8, "gamma": 90.0}}}, "ground_state": {"method": "r²SCAN", "program": "dft", "energy_above_hull_meV_per_atom": 11, "magnetic_order": "none"}, "notes_on_the_results": {"notes": ["Another cut of this face gives 1.7 J/m², as the mean of its two sides.", "Another cut of this face gives 1.54 J/m²."]}, "run_times": {"this_property": ["The learned potential PET-OMat, first guess at the structure, which DFT may not use (36 atoms): 10 s on 4 vCPUs (AMD EPYC).", "The learned potential PET-OMat, screening and relaxations of candidate slabs, 4 runs: from 74 s (at most 112 atoms, 1 face) to 6.5 min (at most 112 atoms, 10 faces) on 16 vCPUs (AMD EPYC), summing to 12 min.", "r²SCAN relaxation in a fixed cell, 5 runs (cell with vacuum): from 80 s (36 atoms, 44 k-points, 6 steps) to 8.4 min (72 atoms, 22 k-points, 6 steps) on 16 vCPUs, summing to 17 min.", "r²SCAN single point, 9 runs: from 40 s (36 atoms, 80 k-points, cell with vacuum) to 4.0 min (72 atoms, 32 k-points, cell with vacuum) on 16 vCPUs, summing to 19 min.", "Together these used 13 vCPU-hours.", "These runs were for 5 cuts of its faces together."]}}